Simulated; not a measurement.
{"formula": "La2ScRh3As4", "space_group": "P-4m2", "property": "Bader charges", "method": {"name": "r²SCAN, with Bader's analysis of the density", "program": "our DFT code", "known_error": "In our tests on over 100 crystals, our DFT code's and VASP's mean charges of an element differed by 0.01 e in the median, and by about 0.3 e at most, in perchlorates, where our DFT code's match a calculation with all the electrons."}, "notes": ["Sites are numbered by element in the order of the structure's list, and are given only where an element's atoms differ by 0.05 e or more.", "A Bader charge is not an oxidation state: in a salt it's usually smaller, and in an alloy it also counts how the atoms share the space.", "Our own script averages the atoms' charges, and gives any maximum of the density on a bond between two like atoms of a non-metal or metalloid to those atoms.", "Electrons between the atoms, as in an electride, count as an atom's unless the density has a maximum there."], "structure": {"cell": {"a": 4.339, "c": 10.478}, "sites": [["La", "2g", 0, 0.5, 0.2713], ["Sc", "1a", 0, 0, 0], ["Rh", "1b", 0.5, 0.5, 0], ["Rh", "2g", 0, 0.5, 0.6095], ["As", "1c", 0.5, 0.5, 0.5], ["As", "1d", 0, 0, 0.5], ["As", "2g", 0, 0.5, 0.8513]], "relaxed_in": "r²SCAN", "starting_structure": "a calculated one from the Alexandria database"}, "values": {"mean_charges_e": {"La": 1.59, "Sc": 1.54, "Rh": -0.65, "As": -0.69}, "charges_of_unlike_sites_e": {"Rh1": -0.79, "Rh2": -0.59, "As1": -0.24, "As2": -0.24, "As3": -1.13}, "mean_basin_volumes_Å3": {"La": 21.6, "Sc": 11.5, "Rh": 20.0, "As": 20.7}}, "ground_state": {"method": "r²SCAN", "program": "our DFT code", "energy_above_hull_meV_per_atom": 105, "magnetic_order": "none"}, "run_times": {"this_property": ["Our DFT code, r²SCAN single point with Bader charges (10 atoms, 432 k-points): 39 s on 4 vCPUs (AMD EPYC)."]}}